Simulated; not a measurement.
{"formula": "Ti9In3O2", "space_group": "C2", "property": "plasma frequency and Fermi velocity", "method": {"name": "r²SCAN", "program": "The DFT code and BoltzTraP2 26.3.1", "known_error": "In our tests on 28 metals, its plasma frequencies missed the measured ones by 13% in the median and were mostly too high, most of all in the magnets Fe and FeSn, at 1.7 and 2.6 times the measured."}, "notes": ["BoltzTraP2 interpolated the bands from 351 irreducible k-points. The sums over the Fermi surface are at 300 K, without spin–orbit coupling. The plasma frequency is Drude's, unscreened. All electrons are taken to have one mean free path λ, which isn't calculated. Correlations that make electrons heavier are left out.", "These are the figures of the magnetic order that is given, and can change much with that order.", "The remaining notes are on the crystal's structure and ground state.", "The crystal's structure is within 0.1 Å of space group C2/m.", "r²SCAN can give a metal moments that are too large, or that the real one lacks, and can choose the wrong order."], "caution": "The crystal's structure or ground state is in some doubt; see the notes after the results.", "values": {"plasma_frequency_eV": 1.34, "rms_fermi_velocity_1e5_m_per_s": 1.51, "resistivity_times_mean_free_path_1e-16_ohm_m2": 44.0, "lowest_plasma_frequency_eV": 0.95, "highest_plasma_frequency_eV": 1.79, "resistivity_times_mean_free_path_along_best_axis_1e-16_ohm_m2": 25.5, "resistivity_times_mean_free_path_along_worst_axis_1e-16_ohm_m2": 79.3}, "structure": {"cell": {"a": 10.447, "b": 5.799, "c": 7.258, "beta": 92.86}, "sites": [["Ti", "2a", 0, 0, 0], ["Ti", "4c", 0.0794, 0.7409, 0.6572], ["Ti", "4c", 0.0797, 0.2738, 0.6571], ["Ti", "4c", 0.1672, 0.5079, 0.3256], ["Ti", "4c", 0.2491, 0.7551, 0.9998], ["In", "2a", 0, 0.5032, 0], ["In", "4c", 0.1675, 0.0069, 0.3354], ["O", "4c", 0.1606, 0.0064, 0.8284]], "relaxed_in": "r²SCAN", "starting_structure": "a calculated one from the Alexandria database"}, "ground_state": {"method": "r²SCAN", "program": "dft", "energy_above_hull_meV_per_atom": 37, "magnetic_order": "antiferromagnetic"}, "notes_on_the_results": {"notes": ["The plasma frequency is 1.79 eV at 16° from c, 1.13 at 16° from the normal to the bc plane and 0.95 along b, with a root mean square of 1.34. On their own k-mesh, these sums have 0.47 states per eV and atom at the Fermi level.", "The resistivity times λ is 25.5 × 10⁻¹⁶ Ω m² at 14° from c, 61.6 at 14° from the normal to the bc plane and 79.3 along b, with a harmonic mean of 44.0.", "The remaining notes are on the crystal's structure and ground state.", "The crystal's relaxation began in space group P-3m1 with 14 atoms in the primitive cell, and didn't keep that symmetry.", "Against the structure on which the magnetic orders were first compared, the lowest one's relaxation strains the crystal by up to 3.9% and shifts atoms by up to 0.13 Å."]}, "run_times": {"this_property": ["r²SCAN single point with band energies, 5 runs (28 atoms, 210 k-points, spin-polarised): from 2.0 min (bands at 55 k-points) to 7.2 min (bands at 320 k-points) on 16 vCPUs (AMD EPYC), summing to 23 min.", "BoltzTraP2, band interpolation and Boltzmann transport, 3 runs (28 atoms, 28 bands): from 5 s (55 irreducible k-points) to 7 s (351 irreducible k-points) on 4 vCPUs (AMD EPYC), summing to 18 s.", "Together these used 6.2 vCPU-hours."]}}